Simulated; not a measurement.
{"formula": "Rh3AuB", "space_group": "R-3m", "property": "plasma frequency and Fermi velocity", "method": {"name": "r²SCAN", "program": "The DFT code and BoltzTraP2 26.3.1", "known_error": "In our tests on 28 metals, its plasma frequencies missed the measured ones by 13% in the median and were mostly too high, most of all in the magnets Fe and FeSn, at 1.7 and 2.6 times the measured."}, "notes": ["BoltzTraP2 interpolated the bands from 1144 irreducible k-points. The sums over the Fermi surface are at 300 K, without spin–orbit coupling. The plasma frequency is Drude's, unscreened. All electrons are taken to have one mean free path λ, which isn't calculated. Correlations that make electrons heavier are left out."], "values": {"plasma_frequency_eV": 4.99, "rms_fermi_velocity_1e5_m_per_s": 4.19, "resistivity_times_mean_free_path_1e-16_ohm_m2": 9.13, "lowest_plasma_frequency_eV": 3.08, "highest_plasma_frequency_eV": 5.71, "resistivity_times_mean_free_path_along_best_axis_1e-16_ohm_m2": 7.18, "resistivity_times_mean_free_path_along_worst_axis_1e-16_ohm_m2": 19.9}, "structure": {"cell": {"a": 5.517, "c": 15.371}, "sites": [["Rh", "18h", 0.1656, 0.8344, 0.4237], ["Au", "6c", 0, 0, 0.0904], ["B", "6c", 0, 0, 0.3336]], "relaxed_in": "r²SCAN", "starting_structure": "a calculated one from the Alexandria database"}, "ground_state": {"method": "r²SCAN", "program": "dft", "energy_above_hull_meV_per_atom": 71, "magnetic_order": "none"}, "notes_on_the_results": {"notes": ["The plasma frequency is 5.71 eV in the ab plane and 3.08 along c, with a root mean square of 4.99. On their own k-mesh, these sums have 0.73 states per eV and atom at the Fermi level.", "The resistivity times λ is 7.18 × 10⁻¹⁶ Ω m² in the ab plane and 19.9 along c, with a harmonic mean of 9.13."]}, "run_times": {"this_property": ["r²SCAN single point with band energies (10 atoms, 7×7×7 k-mesh, bands at 72 k-points): 33 s on 4 vCPUs (Intel Xeon).", "r²SCAN single point with band energies, 7 runs (10 atoms, 7×7×7 k-mesh): from 10 s (bands at 189 k-points) to 29 s (bands at 489 k-points) on 16 vCPUs (Intel Xeon), summing to 2.4 min.", "BoltzTraP2, band interpolation and Boltzmann transport, 4 runs (10 atoms, 14 bands): from 6 s (72 irreducible k-points) to 16 s (1,144 irreducible k-points) on 4 vCPUs (AMD EPYC), summing to 36 s.", "Together these used 42 vCPU-minutes."]}}